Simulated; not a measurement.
{"formula": "CaMg2", "space_group": "P6_3/mmc", "property": "relaxed structure and ground state", "method": {"name": "r²SCAN-L", "program": "VASP 6.6.1", "in_general": "The crystal is relaxed with density functional theory in VASP, a plane-wave PAW code, using r²SCAN-L, a meta-GGA functional that takes the density's Laplacian in place of the orbitals' kinetic energy, with spin. DFT starts from a learned potential's guess (PET-MAD or PET-OMat) where that lies near the starting structure, and from the starting structure too where the guess goes far. A few collinear magnetic orders are tried wherever a moment survives, and the relaxation keeps the starting symmetry unless such an order lowers it. All this is at 0 K, for perfectly ordered crystals, without zero-point energy, spin–orbit coupling, a Hubbard U or long-range dispersion forces. VASP gives the energies, forces and stresses, and our own optimiser moves the atoms and the cell, with the stress corrected for the finite cutoff. With moments it converges badly in VASP at these settings. In our tests on 16 small magnets a tenth of its runs failed, and only four crystals had a result after four or more hours on 16 CPUs. Four elements that it doesn't take here converged in it to energies that seem too low by over 0.1 eV per atom, and a compound could do the same.", "caveats": ["In our tests this functional took one or more elements, which it isn't run on, to energies that seem too low by over 0.1 eV per atom. A compound could do the same."]}, "structure": {"cell": {"a": 6.174, "c": 9.932}, "sites": [["Ca", "4f", "1/3", "2/3", 0.0619], ["Mg", "2a", 0, 0, 0], ["Mg", "6h", 0.8315, 0.663, 0.25]], "relaxed_in": "r²SCAN-L", "starting_structure": "a measured one from the Crystallography Open Database", "before_relaxation": {"space_group": "P6_3/mmc", "cell": {"a": 6.261, "c": 10.157}, "sites": [["Ca", "4f", "1/3", "2/3", 0.0619], ["Mg", "2a", 0, 0, 0], ["Mg", "6h", 0.8313, 0.6626, 0.25]]}}, "values": {"volume_Å3_per_atom": 27.32, "density_g_per_cm3": 1.8, "formation_energy_eV_per_atom": -0.137, "band_gap_eV": 0.0, "magnetic_order": "none"}, "measured": ["Measured at an unlisted temperature: a = 6.261 Å and c = 10.157 Å (Amerioun et al., Inorganic Chemistry, 2003; COD 4313238). The relaxed volume is 4.9% smaller. In the measured cell, the relaxed fractional coordinates put every atom within 0.01 Å of its measured place."], "notes_on_the_results": {"notes": ["Relaxed CaMg₂: space group P6_3/mmc, 12 atoms in the primitive cell, 27.32 Å³ per atom, 1.80 g/cm³", "Neighbours: Ca has 12 Mg (3 at 3.56, 6 at 3.61 and 3 at 3.62 Å) and 4 Ca (1 at 3.74 and 3 at 3.77 Å). Mg1 has 6 Mg at 3.07 Å and 6 Ca at 3.62 Å [icosahedron]. Mg2 has 6 Mg (2 at 3.05, 2 at 3.07 and 2 at 3.12 Å) and 6 Ca (2 at 3.56 and 4 at 3.61 Å) [icosahedron].", "Formation energy: −0.137 eV per atom, from fcc Ca (space group Fm-3m) and hcp Mg (space group P6_3/mmc).", "Magnetism: no moments survive from a start with parallel spins.", "Band gap (r²SCAN-L): none, so it is a metal. The density of states at the Fermi level, averaged over about 0.1 eV, is 0.53 per eV per atom."]}, "run_times": {"this_calculation": ["VASP, r²SCAN-L single point (12 atoms, 18 k-points, spin-polarised, light settings): 77 min on 4 vCPUs (AMD EPYC).", "VASP, r²SCAN-L single point (12 atoms, 196 k-points): 2.7 min on 16 vCPUs (AMD EPYC).", "The learned potential PET-OMat, finite-difference Hessian to precondition DFT's relaxation, 2 runs (12 atoms): 7 to 9 s each on 4 vCPUs.", "VASP, r²SCAN-L relaxation, 2 runs (12 atoms, 4 steps): 6.2 min (196 k-points) and 9.5 min (75 k-points) on 16 vCPUs (AMD EPYC).", "VASP, r²SCAN-L single point with band energies (12 atoms, 196 k-points, bands at 60 k-points): 3.5 min on 16 vCPUs (AMD EPYC).", "Together these used 11 vCPU-hours."]}}